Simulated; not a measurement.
{"formula": "BiIn4SnS8", "space_group": "R3m", "property": "Bader charges", "method": {"name": "r²SCAN+rVV10, with Bader's analysis of the density", "program": "our DFT code", "known_error": "In our tests on over 100 crystals, our DFT code's and VASP's mean charges of an element differed by 0.01 e in the median, and by about 0.3 e at most, in perchlorates, where our DFT code's match a calculation with all the electrons."}, "notes": ["Sites are numbered by element in the order of the structure's list, and are given only where an element's atoms differ by 0.05 e or more.", "A Bader charge is not an oxidation state: in a salt it's usually smaller, and in an alloy it also counts how the atoms share the space.", "Our own script averages the atoms' charges, and gives any maximum of the density on a bond between two like atoms of a non-metal or metalloid to those atoms.", "Electrons between the atoms, as in an electride, count as an atom's unless the density has a maximum there.", "The values leave out spin–orbit coupling."], "values": {"mean_charges_e": {"Bi": 1.39, "In": 1.33, "Sn": 1.05, "S": -0.97}, "charges_of_unlike_sites_e": {"In1": 1.04, "In2": 1.43, "S1": -0.93, "S2": -0.95, "S3": -0.97, "S4": -0.99}, "mean_basin_volumes_Å3": {"Bi": 23.3, "In": 18.0, "Sn": 28.4, "S": 29.1}}, "structure": {"cell": {"a": 7.706, "c": 20.819}, "sites": [["Bi", "3a", 0, 0, 0], ["In", "3a", 0, 0, 0.3701], ["In", "9b", 0.1669, 0.8331, 0.8343], ["Sn", "3a", 0, 0, 0.632], ["S", "3a", 0, 0, 0.2348], ["S", "3a", 0, 0, 0.7742], ["S", "9b", 0.1579, 0.8421, 0.0918], ["S", "9b", 0.1752, 0.8248, 0.5743]], "relaxed_in": "r²SCAN+rVV10", "starting_structure": "a calculated one from the Alexandria database"}, "ground_state": {"method": "r²SCAN+rVV10", "program": "our DFT code", "energy_above_hull_meV_per_atom": 109, "magnetic_order": "none"}, "run_times": {"this_property": ["Our DFT code, r²SCAN+rVV10 single point with Bader charges (14 atoms, 320 k-points): 27 s on 16 vCPUs (AMD EPYC)."]}}